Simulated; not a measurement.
{"what": "The least recoil energy that knocks InCl off a surface, as in sputtering and in the ion step of plasma atomic layer etching", "surface": "a rearranged form of amorphous InGaZnO₄ with OH, then modified (OH replaced by Cl: 8 in the cell, or 6.9 per nm²)", "kick": "It's given to the group InCl, led by its In, with ligands that it shared with its neighbours, along the outward normal. All its atoms get the same velocity, whereas a real collision usually hits one. Of a recoil of the In alone, only 76% would be the motion of the group as a whole, so its threshold could be quite different.", "series": "Other records change the material, its ending, the modifier, its coverage, the kicked atoms or the angle.", "method": "Born–Oppenheimer molecular dynamics in plane-wave PAW DFT, with r²SCAN in VASP, a cutoff of 400 eV and no dipole correction. It has Γ alone, Gaussian smearing of 0.08 eV, whose free energy it follows, and the PAW files Cl, Ga_d, H, In_d, O and Zn.", "search": "The kicked atoms are given one common velocity, and the rest start still, at 0 K. Velocity Verlet moves them on VASP's forces, with no thermostat and a time step that keeps each move under about 0.1 Å. As bonds stretch, the electrons are solved again from spin-polarised starts, and a lower state is taken. A trial near the threshold then goes back to about where that state became the lower. The energy that it still gains is added to the outward motion of the kicked atoms and their ligands. A trial ends once the leading atom has turned back, or has come clear, with whatever it carries, by 2.5 Å more than the covalent radii's sum and at least 4 Å, or by 0.8 Å less once it's over the whole slab and pulled by under 0.2 eV/Å. One that does neither in 1.6 ps or 700 steps, or that nears the slab's next image, counts as not leaving. One that is clear counts as leaving if it has energy to spare. That is its kinetic energy along the normal, less the binding that remains and the numerical drift of the total energy, of which a hot molecule, or one with atoms that weren't kicked, is charged only its rise's share. The binding comes from the slab and the fragment calculated apart, each neutral and as it stands. Kicks are tried until one that takes it off and one that doesn't lie within 6%. That assumes that a stronger kick never does less, which can fail where the atom runs into others or can take them with it. Where that seemed likely, a weaker kick was tried too.", "limits": "This is one site and one direction, and counts only the first flight. What leaves is taken to be neutral, and the electrons stay in their lowest state that was found. Their total spin is free to change, which a real flight may be too quick for, and would then cost more. There are no vibrations, which would spread the threshold, and no spin–orbit coupling, which would lower it for a heavy open-shell atom. It isn't the ion energy at which sputtering begins, since an ion passes on only part of its energy, and that has to be turned outwards.", "check_against_measurements": "Three thresholds in r²SCAN were checked against electron-beam damage. A threshold's largest part is the energy to free an atom, which was checked by 24 elements' cohesive energies, without zero-point or spin–orbit terms. In r²SCAN those are a mean of 0.36 eV (6%) off, and the differences between elements 0.51 eV (25%), of which 94% have the right sign. The three thresholds meet the marks that were set beforehand, and those differences miss theirs, of 20%. Neither check has a surface of this sort, so it's unchecked.", "slab": "Ga₁₂In₁₂Zn₁₂Cl₈H₆O₄₇, over 116 Å². The slab was cut from a glass that the learned potential PET-MAD-S 1.6 quenched from the melt, and that r²SCAN+rVV10 relaxed to zero stress. Its lower part is held, and carries three split water molecules. That potential placed the water, and annealed the slab, and r²SCAN+rVV10 then chose among several forms. This is one patch of 1.2 nm² of one glass, whose sites differ from each other and from other patches'. All that, and any count in its name, describes the surface as it was first made. A further search with nothing added, on learned potentials and then in DFT, found a rearranged form, which is the start here. Its energy against the first, in eV a cell, is -0.44 in r²SCAN+rVV10, -0.20 in RPBE and -0.43 in rev-vdW-DF2. Back bonds broken: 3 Ga–O, 2 In–O and 1 Zn–O. New ones: 2 In–O, 1 Ga–O and 1 Zn–O. A real surface needn't have this form. The modified layer is the lowest, in r²SCAN+rVV10 in our DFT code, of those that learned potentials proposed after 9,311 trial structures. A plasma leaves a layer that is less ordered, and often thicker. Its lattice is r²SCAN+rVV10's, from our DFT code. Its free atoms were relaxed in r²SCAN in VASP, to a largest force of 0.04 eV/Å.", "threshold_in_r²SCAN": {"eV": 8.04, "between_eV": [7.95, 8.209], "found": "where the spare energy vanishes, by interpolation", "the_In_leaves_just_above_it_as": "InCl₃"}, "the_kicked_atoms": {"about": "In r²SCAN, before the kick. Bonds are judged by distance, up to 1.25 times the covalent radii's sum, but none is counted between a compound's cations, and only one for an H on a non-metal. Bader's charges scatter by about 0.1 e between like atoms.", "kicked_mass_Da": 150.3, "depth_of_the_In_under_the_highest_atom_Å": 1.73, "bonds_to_the_rest_Å": {"In–O": [2.16, 2.17, 2.29], "In–Cl": [2.5, 2.63], "Cl–Zn": [2.62]}, "bonds_within_the_group_Å": {"In–Cl": [2.38]}, "in_the_way": "Going straight, a kicked In would pass 1.91 Å from Cl 96. They're 2.50 Å apart at rest, and their covalent radii sum to 2.44. That atom is carried off too.", "Bader_charges_e": {"the_kicked_In": 1.81, "the_whole_group": 1.23, "mean_of_the_atoms_that_hold_it": {"Cl": -0.58, "O": -1.28, "Zn": 1.27}}, "the_slab's_gap_on_these_k_points_eV": 2.01}, "frozen_removal_energy": {"about": "The energy to take the kicked atoms far away with every atom frozen, theirs and the slab's, as single points on the r²SCAN structure. The slab and the free atoms are each neutral, and each the lowest that a few starting spins led to. The other methods start from r²SCAN's electronic states, and only rVV10 has long-range dispersion. Nothing relaxes, so it's more than a desorption energy.", "eV": {"r²SCAN": 7.13, "r²SCAN+rVV10": 7.56, "PBEsol": 6.87, "RPBE": 5.01, "HSE06": 7.28}, "the_methods": "agree that it costs energy", "spread_eV": 2.55, "spread_%_of_r²SCAN's": 35.8, "moments_in_r²SCAN_μB": {"free InCl": 0, "the slab that is left": 2.0}}, "trials_in_r²SCAN": [{"kick_eV": 7.699, "outcome": "the In turned back", "after_fs": 1205, "steps_calculated": 403, "highest_rise_of_the_group's_centre_Å": 4.7, "drift_of_the_total_energy_%_of_the_kick": 16.7}, {"kick_eV": 7.95, "outcome": "InCl₃ comes clear, but would fall back", "after_fs": 499, "steps_calculated": 168, "highest_rise_of_the_group's_centre_Å": 4.78, "binding_that_remains_eV": 0.17, "spare_eV": -0.1, "drift_of_the_total_energy_%_of_the_kick": 4.7}, {"kick_eV": 8.209, "outcome": "InCl₃ leaves", "after_fs": 496, "steps_calculated": 167, "highest_rise_of_the_group's_centre_Å": 5.31, "binding_that_remains_eV": 0.08, "spare_eV": 0.19, "drift_of_the_total_energy_%_of_the_kick": 4.8}, {"kick_eV": 8.661, "outcome": "InCl₃ leaves", "after_fs": 420, "steps_calculated": 142, "highest_rise_of_the_group's_centre_Å": 5.14, "binding_that_remains_eV": 0.08, "spare_eV": 0.38, "drift_of_the_total_energy_%_of_the_kick": 3.8}, {"kick_eV": 9.744, "outcome": "InCl₃ leaves", "after_fs": 334, "steps_calculated": 116, "highest_rise_of_the_group's_centre_Å": 5.06, "kinetic_energy_along_the_normal_eV": 0.94, "binding_that_remains_eV": 0.02, "spare_eV": 0.8, "drift_of_the_total_energy_%_of_the_kick": 2.5}, {"kick_eV": 10.28, "outcome": "InCl₃ leaves", "after_fs": 269, "steps_calculated": 96, "highest_rise_of_the_group's_centre_Å": 4.74, "kinetic_energy_along_the_normal_eV": 1.05, "binding_that_remains_eV": 0.08, "spare_eV": 0.89, "gained_by_changes_of_spin_state_eV": 0.01, "drift_of_the_total_energy_%_of_the_kick": 1.4}], "the_slowest_flight_that_left": {"about": "In r²SCAN, after the kick of 8.209 eV. The rise, the kinetic energy and the pull are along the normal, for the centre of mass of the kicked atoms with any ligands that hung on them, less any that have broken away. Their moment is that within the PAW spheres, which hold only part of it.", "columns": ["fs", "rise_Å", "kinetic_energy_eV", "the_cell's_potential_energy_eV", "pull_back_eV_per_Å", "moment_μB"], "rows": [[16.45, 0.52, 7.06, 0.99, 3.64, 0.0], [34.12, 1.02, 5.35, 1.7, 2.75, 0.0], [55.12, 1.53, 4.21, 2.55, 1.95, 0.0], [79.12, 2.05, 3.12, 3.3, 2.29, 0.0], [106.12, 2.54, 1.94, 3.98, 2.53, 0.0], [142.12, 3.02, 1.01, 5.02, 1.29, 0.0], [199.12, 3.52, 0.27, 5.81, 1.58, 0.0], [310.11, 4.0, 0.16, 5.68, 0.82, 0.0], [394.11, 4.51, 0.5, 6.02, 0.06, 0.0], [457.11, 5.0, 0.5, 5.06, 0.44, 0.0]], "hardest_pull_eV_per_Å": 3.75, "at_a_rise_of_Å": 0.69, "as_InCl₃_comes_clear": {"angle_from_the_normal_deg": 20, "kinetic_energy_of_its_sideways_motion_eV": 0.05, "kinetic_energy_of_its_rotation_and_vibration_eV": 0.66, "kinetic_energy_of_the_slab_eV": 1.99, "largest_move_of_an_atom_of_the_slab_Å": 0.95}}, "tests_of_the_method": {"The frozen removal energy in r²SCAN on a shifted 2×2 mesh": {"eV": 7.2, "difference_eV": 0.07, "difference_%": 1.0}}, "structure": {"about": "In Å, with atoms counted from 0.", "cell": [[10.829, 0.0, 0.0], [0.318, 10.751, 0.0], [0.0, 0.0, 25.6]], "symbols": ["O", "O", "Zn", "Zn", "O", "In", "In", "O", "O", "O", "Zn", "O", "O", "In", "Ga", "Ga", "O", "O", "O", "O", "O", "Zn", "O", "In", "In", "O", "O", "O", "O", "In", "O", "In", "Zn", "O", "Ga", "Zn", "In", "O", "Zn", "O", "O", "H", "H", "O", "H", "H", "O", "H", "H", "In", "O", "O", "O", "O", "Ga", "O", "O", "Zn", "O", "O", "Ga", "O", "O", "O", "Ga", "Ga", "In", "Zn", "Zn", "In", "In", "Ga", "O", "O", "O", "Ga", "O", "O", "Zn", "Zn", "O", "O", "O", "O", "Ga", "Ga", "Ga", "O", "Cl", "O", "Cl", "Cl", "Cl", "Cl", "Cl", "Cl", "Cl"], "positions": [[8.868, 9.608, 3.05], [4.489, 2.702, 5.114], [3.717, 7.121, 3.902], [6.086, 3.032, 4.03], [6.423, 4.947, 3.963], [3.377, 4.463, 5.578], [2.622, 1.39, 5.402], [1.716, 3.176, 5.243], [3.888, 10.652, 4.162], [0.259, 7.92, 5.051], [0.766, 6.134, 4.088], [2.601, 5.678, 4.016], [10.501, 5.272, 5.447], [7.698, 0.346, 4.124], [4.83, 9.322, 5.173], [9.493, 8.29, 4.071], [5.386, 7.717, 4.442], [3.435, 8.628, 6.243], [8.09, 4.944, 6.619], [6.345, 10.305, 5.376], [8.415, 7.617, 5.45], [1.709, 9.127, 5.236], [9.246, 10.39, 5.787], [6.727, 6.307, 5.645], [10.23, 7.105, 6.838], [7.258, 2.042, 5.269], [2.184, 5.177, 7.183], [3.678, 0.929, 7.12], [9.913, 2.411, 6.734], [0.573, 3.853, 6.89], [4.987, 5.459, 6.582], [7.68, 9.351, 6.783], [4.381, 7.154, 7.381], [0.994, 0.127, 5.881], [10.218, 0.599, 6.681], [8.079, 2.971, 6.749], [5.629, 1.426, 6.6], [6.286, 7.765, 7.385], [2.419, 8.978, 7.968], [6.467, 2.804, 7.964], [10.09, 6.826, 2.95], [9.985, 6.903, 2.0], [9.552, 5.044, 5.396], [6.706, 1.677, 2.732], [6.159, 1.301, 2.038], [6.772, 5.285, 3.134], [2.513, 8.651, 3.381], [1.832, 8.44, 2.737], [3.297, 10.146, 3.561], [2.3, 5.55, 9.272], [0.567, 8.535, 7.831], [3.312, 7.436, 8.903], [10.378, 5.4, 8.201], [7.129, 5.693, 9.191], [10.232, 9.286, 9.084], [8.794, 8.269, 8.331], [6.585, 0.11, 7.991], [5.729, 4.621, 8.221], [2.887, 10.232, 9.425], [1.411, 2.167, 8.157], [2.884, 1.22, 8.77], [9.807, 0.327, 8.522], [3.485, 1.977, 10.351], [8.768, 3.032, 9.476], [8.677, 4.88, 8.608], [7.154, 7.572, 9.177], [7.303, 1.372, 9.406], [4.109, 8.667, 10.169], [9.622, 0.083, 11.911], [1.942, 2.491, 11.964], [10.684, 2.129, 9.503], [4.655, 3.369, 10.672], [8.16, 7.817, 10.942], [0.409, 1.136, 11.243], [10.276, 6.511, 12.786], [7.974, 3.619, 11.343], [7.961, -0.012, 10.833], [1.001, 3.763, 10.497], [11.375, 7.883, 11.993], [1.879, 10.272, 11.165], [6.405, 2.826, 10.785], [5.986, 8.786, 10.068], [9.15, 5.012, 10.974], [10.941, 9.316, 10.75], [8.618, 6.49, 12.072], [7.185, 9.358, 11.387], [0.184, 5.109, 11.593], [4.23, 4.656, 9.467], [13.851, 8.389, 12.182], [1.203, 6.4, 10.775], [2.72, 0.629, 13.234], [6.937, 5.353, 12.942], [6.478, 9.473, 13.39], [8.7, 2.27, 12.918], [10.527, 9.614, 13.697], [3.943, 4.041, 12.666], [0.719, 3.957, 13.574]], "held_atoms": [0, 1, 2, 3, 4, 5, 6, 7, 8, 9, 10, 11, 12, 13, 14, 15, 16, 17, 18, 19, 20, 21, 22, 23, 24, 25, 26, 27, 28, 29, 30, 31, 32, 33, 34, 35, 36, 37, 38, 39, 40, 41, 42, 43, 44, 45, 46, 47, 48], "kicked_atoms": [69, 90], "direction_of_the_kick": [0, 0, 1], "moves_of_over_0.2_Å_by_the_end_of_the_trial_at_8.209_eV": {"O 58": [-0.25, -0.03, 0.09], "O 62": [0.72, -0.52, -0.33], "In 66": [-0.33, -0.07, 0.17], "Zn 68": [0.01, -0.07, 0.21], "In 69": [-0.46, -1.28, 5.07], "In 70": [0.04, 0.09, 0.33], "Ga 71": [-0.03, -0.26, -0.23], "O 72": [0.04, 0.09, 0.18], "O 73": [-0.33, 0.07, 0.3], "O 74": [0.09, -0.2, -0.04], "Ga 75": [0.12, 0.09, -0.17], "O 77": [-0.02, 0.21, -0.16], "Zn 78": [-0.29, 0.06, -0.11], "Zn 79": [-0.25, 0.3, -0.01], "O 82": [-0.09, 0.24, -0.1], "O 83": [-0.2, 0.13, 0.06], "Ga 86": [-0.06, 0.17, -0.23], "Cl 88": [0.12, 0.9, 0.25], "O 89": [0.17, 0.23, 0.03], "Cl 90": [-1.65, 0.28, 6.06], "Cl 91": [0.08, 0.23, 0.52], "Cl 92": [-0.27, 0.44, -0.15], "Cl 93": [-0.02, 0.37, 0.06], "Cl 94": [-0.59, -0.39, 0.05], "Cl 95": [-0.62, -3.31, 2.81], "Cl 96": [0.07, -0.88, 2.27]}}, "run_times": ["r²SCAN relaxation in VASP (97 atoms): 1,506 s on 16 vCPUs (Intel Xeon).", "single point in VASP (r²SCAN), 9 runs (93 to 97 atoms): 215 to 2,001 s each on 16 vCPUs (AMD EPYC, Intel Xeon).", "single points of a free atom or molecule in VASP, in several spin states (r²SCAN), 6 runs (2 to 4 atoms): 72 to 206 s each on 16 vCPUs (AMD EPYC, Intel Xeon).", "a leg of a r²SCAN trajectory in VASP, 28 runs (97 atoms): 678 to 5,231 s each on 16 vCPUs (AMD EPYC, Intel Xeon).", "single points in VASP (r²SCAN, r²SCAN+rVV10, PBEsol, RPBE), 2 runs (95 to 97 atoms): 354 to 907 s each on 16 vCPUs (AMD EPYC, Intel Xeon).", "single points of a free atom or molecule in VASP, in several spin states (r²SCAN, r²SCAN+rVV10, PBEsol, RPBE) (2 atoms): 79 s on 16 vCPUs (AMD EPYC).", "r²SCAN single point in VASP, with Bader's charges by critic2 (97 atoms): 240 s on 16 vCPUs (Intel Xeon).", "single points in VASP (r²SCAN, HSE06), 2 runs (95 to 97 atoms): 1,085 to 3,255 s each on 16 vCPUs (AMD EPYC).", "single points of a free atom or molecule in VASP, in several spin states (r²SCAN, HSE06) (2 atoms): 92 s on 16 vCPUs (AMD EPYC)."]}